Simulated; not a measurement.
{"series": "P on As's site in different crystals, at a charge of 0, as a scatterer of heat", "what_changes": "the host, in order of its own conductivity", "about": "These values are gathered from the members' own records, and the series may have further members that aren't given here. A pair of members is compared in the methods that have both. The methods disagree on it if two put it in opposite orders, each by more than any stated margin, and it's otherwise too close to tell if one is within that margin. Signs are counted likewise. A percentage is null where the mean size is within the margin. Agreement between methods doesn't show that they're right.", "quantities": [{"quantity": "the thermal resistivity that 1e20 defects per cm³ add at 300 K, in m K/kW", "methods_and_checks": ["Each value is from VASP's force constants in that method, our T-matrix for one defect, and phono3py's Boltzmann equation, with our own sum over the three lowest branches. HSE06 and PBEsol take part of their force constants from r²SCAN, so the three aren't independent. Scattering by free carriers is left out, and for dopants that give them the measured added resistivity is typically four times r²SCAN's. For other impurities r²SCAN's is typically off by a factor of 1.6, either way. Both missed our pass mark of 1.5. Defects nearly always lower the conductivity, so the tally of signs says little here."], "members": [{"member": "InAs", "r²SCAN": 3.95, "HSE06": 3.27, "PBEsol": 4.82}, {"member": "GaAs", "r²SCAN": 3.17, "HSE06": 2.93, "PBEsol": 3.01}, {"member": "AlAs", "r²SCAN": 5.59, "HSE06": 5.52, "PBEsol": 5.43}, {"member": "BAs", "r²SCAN": 3.25, "HSE06": 3.12, "PBEsol": 3.26}], "agreement": {"all methods": {"on_each_member's_sign": {"agree": 4, "disagree": 0}, "on_each_pair's_order": {"agree": 6, "disagree": 0}}, "HSE06 against r²SCAN": {"on_each_member's_sign": {"agree": 4, "disagree": 0}, "on_each_pair's_order": {"agree": 6, "disagree": 0}, "mean_difference": -0.28, "mean_absolute_difference_as_percent_of_the_mean_size": 7.0, "mean_absolute_difference_in_changes_between_members_as_percent_of_their_mean_size": 24.4}, "PBEsol against r²SCAN": {"on_each_member's_sign": {"agree": 4, "disagree": 0}, "on_each_pair's_order": {"agree": 6, "disagree": 0}, "mean_difference": 0.14, "mean_absolute_difference_as_percent_of_the_mean_size": 7.5, "mean_absolute_difference_in_changes_between_members_as_percent_of_their_mean_size": 41.0}}}, {"quantity": "the fall in the conductivity, as a mean over directions, at 300 K with 1e20 defects per cm³, in per cent", "methods_and_checks": ["Each value is from VASP's force constants in that method, our T-matrix for one defect, and phono3py's Boltzmann equation, with our own sum over the three lowest branches. HSE06 and PBEsol take part of their force constants from r²SCAN, so the three aren't independent. Scattering by free carriers is left out, and for dopants that give them the measured added resistivity is typically four times r²SCAN's. For other impurities r²SCAN's is typically off by a factor of 1.6, either way. Both missed our pass mark of 1.5. Defects nearly always lower the conductivity, so the tally of signs says little here."], "members": [{"member": "InAs", "r²SCAN": 9.1, "HSE06": 8.5, "PBEsol": 9.4}, {"member": "GaAs", "r²SCAN": 12.0, "HSE06": 12.1, "PBEsol": 10.0}, {"member": "AlAs", "r²SCAN": 35.8, "HSE06": 35.4, "PBEsol": 27.7}, {"member": "BAs", "r²SCAN": 82.5, "HSE06": 83.4, "PBEsol": 80.3}], "agreement": {"margin": 1.0, "all methods": {"on_each_member's_sign": {"agree": 4, "disagree": 0}, "on_each_pair's_order": {"agree": 5, "disagree": 0, "too_close_to_tell": 1}}, "HSE06 against r²SCAN": {"on_each_member's_sign": {"agree": 4, "disagree": 0}, "on_each_pair's_order": {"agree": 6, "disagree": 0}, "mean_difference": 0.0, "mean_absolute_difference_as_percent_of_the_mean_size": 1.4, "mean_absolute_difference_in_changes_between_members_as_percent_of_their_mean_size": 2.0}, "PBEsol against r²SCAN": {"on_each_member's_sign": {"agree": 4, "disagree": 0}, "on_each_pair's_order": {"agree": 5, "disagree": 0, "too_close_to_tell": 1}, "mean_difference": -3.0, "mean_absolute_difference_as_percent_of_the_mean_size": 9.0, "mean_absolute_difference_in_changes_between_members_as_percent_of_their_mean_size": 10.4}}}, {"quantity": "the guest's mean stiffness against being moved alone, as a change in per cent from that of the atom that it replaces", "methods_and_checks": ["Each value is from VASP's force constants in that method, our T-matrix for one defect, and phono3py's Boltzmann equation, with our own sum over the three lowest branches. HSE06 and PBEsol take part of their force constants from r²SCAN, so the three aren't independent. Scattering by free carriers is left out, and for dopants that give them the measured added resistivity is typically four times r²SCAN's. For other impurities r²SCAN's is typically off by a factor of 1.6, either way. Both missed our pass mark of 1.5."], "members": [{"member": "InAs", "r²SCAN": 2.0, "HSE06": 2.0, "PBEsol": 3.0}, {"member": "GaAs", "r²SCAN": 2.0, "HSE06": 2.0, "PBEsol": 3.0}, {"member": "AlAs", "r²SCAN": 3.0, "HSE06": 3.0, "PBEsol": 4.0}, {"member": "BAs", "r²SCAN": 4.0, "HSE06": 4.0, "PBEsol": 4.0}], "agreement": {"margin": 2.0, "all methods": {"on_each_member's_sign": {"agree": 2, "disagree": 0, "too_close_to_tell": 2}, "on_each_pair's_order": {"agree": 0, "disagree": 0, "too_close_to_tell": 6}}, "HSE06 against r²SCAN": {"on_each_member's_sign": {"agree": 2, "disagree": 0, "too_close_to_tell": 2}, "on_each_pair's_order": {"agree": 0, "disagree": 0, "too_close_to_tell": 6}, "mean_difference": 0.0, "mean_absolute_difference_as_percent_of_the_mean_size": 0.0, "mean_absolute_difference_in_changes_between_members_as_percent_of_their_mean_size": null}, "PBEsol against r²SCAN": {"on_each_member's_sign": {"agree": 2, "disagree": 0, "too_close_to_tell": 2}, "on_each_pair's_order": {"agree": 0, "disagree": 0, "too_close_to_tell": 6}, "mean_difference": 0.75, "mean_absolute_difference_as_percent_of_the_mean_size": 27.3, "mean_absolute_difference_in_changes_between_members_as_percent_of_their_mean_size": null}}}]}